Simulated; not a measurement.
{"formula": "YPd4Ag", "space_group": "F-43m", "property": "optical response and colour of a metal", "method": {"name": "r²SCAN", "program": "dft", "known_error": "In our tests on 21 metals, its reflectance near 633 nm missed the measured one by 4 percentage points in the median, but by 19 to 28 in copper, TiN and AuAl₂, and in an earlier test by 38 in VN."}, "notes": ["The spectrum is that of independent particles, without local fields or spin–orbit coupling. The free electrons' damping isn't calculated, but taken as 0.1 eV. The transitions between bands are smeared by 0.1 eV, and their lifetimes, which would smooth peaks and dips, are left out.", "A reflectance is a flat surface's at normal incidence, and the colour is that of its mirror reflection in daylight. They and ε are means over polarisations. The film is free-standing and has that mean ε, and the sunlight is AM1.5G. The sphere is far smaller than the wavelength, and a value for a range is a mean over photon energy. The dip is the lowest clear local minimum from 390 to 750 nm, and its place is only rough.", "The lowest plasmon is taken as the first energy at which ε₁ rises through zero with an ε₂ under 2, or under 5 if that zero is sharp. The strongest peak of energy loss can lie far higher. Over 8 eV ε₁ often grazes zero, so the plasmon can be many eV wide, and another zero could have counted. Its energy hasn't been tested against measurement."], "structure": {"cell": {"a": 7.484}, "sites": [["Y", "4a", 0, 0, 0], ["Pd", "16e", 0.6246, 0.6246, 0.6246], ["Ag", "4c", 0.25, 0.25, 0.25]], "relaxed_in": "r²SCAN", "starting_structure": "a calculated one from the Alexandria database"}, "values": {"unscreened_plasma_energy_of_free_electrons_eV": 4.42, "lowest_plasmon_eV": 8.77, "interband_onset_eV": null, "reflectance_percent": {"450 nm": 58, "550 nm": 56, "633 nm": 57, "650 nm": 57}, "permittivity_at_633_nm": {"ε1": -3.4, "ε2": 19}, "dip_in_reflectance": {"wavelength_nm": 540, "reflectance_percent": 56}, "interband_ε2": {"0.5 eV": 72, "0.75 eV": 47, "1 eV": 34, "1.25 eV": 28, "1.5 eV": 28, "2 eV": 19, "3 eV": 9.8, "5 eV": 7.8}, "plasmonic_quality_−ε1/ε2_at_633_nm": 0.18, "colour_CIELAB": {"L*": 80, "a*": 0, "b*": -2, "C*": 2}, "sunlight_absorbed_by_an_opaque_piece_percent": 37, "daylight_through_a_10_nm_film_percent": 23, "absorption_of_a_small_sphere_in_water_um2_per_um3": {"400 to 700 nm": 18, "700 to 1350 nm": 5.0}, "mean_interband_ε2_from_800_to_2500_nm": 39}, "ground_state": {"method": "r²SCAN", "program": "dft", "energy_above_hull_meV_per_atom": 56, "magnetic_order": "none"}, "notes_on_the_results": {"notes": ["With the transitions between bands, the lowest plasmon lies at 8.77 eV, where the mean ε₁ rises through zero and ε₂, with the free electrons' part, is 1.3.", "The mean ε₂ of the transitions between bands is already over 1 at 0.3 eV, the lowest energy that is looked at, so no onset is given. A clear window, in which it stays under 1 just above the plasmon, is looked for only where the plasmon lies under 5 eV.", "The absorption of a small sphere of it in water has no strong, clear peak between 0.5 and 5 eV, but rises to 60 μm² per μm³ by 5 eV. The sphere's plasmon needs ε₁ near −3.5 and a small ε₂."]}, "run_times": {"this_property": ["r²SCAN single point with independent-particle optics (6 atoms, 8×8×8 k-mesh, 109 bands, k·p interpolation between the k-points): 35 s on 4 vCPUs (AMD EPYC)."]}}